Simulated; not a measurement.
{"material": "amorphous La₂O₃", "defect": "Cu in place of La", "method": "These results are calculated by density functional theory, in the hybrid HSE06 unless a key names another functional. The film is modelled by 6 periodic cells, with no surface, which were chosen from 9 for a low energy and a wide gap. First the learned potential PET-MAD-S 1.6 quenched them from the melt at about 400 K/ps, with springs to keep hot anions from pairing. r²SCAN then aged each by keeping whichever of over 100 local disturbances lowered it, and r²SCAN+rVV10 relaxed it to zero stress. Plain r²SCAN then relaxed its atoms once more. Each site is a random La atom of a cell. The film only relaxes about the defect, and isn't melted or annealed with it, so an impurity that was there during growth may be bonded otherwise. Our plane-wave PAW DFT code relaxed each charge at fixed volume and spin, first in r²SCAN (500 eV) from distorted starts and from the neighbouring charges' structures, and then in HSE06 (450 eV) from the best of those, at Γ. Spin–orbit coupling and zero-point motion are left out. Charged cells have Kumagai and Oba's correction, and vertical levels that of Gake et al., both in our own code, with the film's dielectric constants from perturbation theory in r²SCAN, at Γ in one to three of its cells.", "known_error": "In our tests, mostly on vacancies, H and main-group guests in oxides and nitrides, a site's thermodynamic level in HSE06 moved by 0.05 eV in VASP at the same structures (root mean square), by 0.2 in a cell four times as large, and by 0.2 with 60% more starts, which moved a mean of six sites by 0.1. Most hardly moved, and a few by 1 eV or more. Those starts moved HSE06's vertical levels by 0.4 eV, and formation energies in both HSE06 and r²SCAN by 0.2, apart from two sites in Si₃N₄. Where we compared them, HSE06's gaps of such cells lay from about 1.5 eV under measured ones (SiO₂ and AlN) to about 1 over (Nb₂O₅), so whether a level near an edge is in a real film's gap isn't settled.", "check_against_measurements": "In HSE06, eleven vertical levels in amorphous oxides were 0.9 eV from measured absorption, photoemission and detrapping energies (root mean square), which misses our bar of 0.6, though an absorption also has the attraction that these leave out. The error in a change was 1.2 eV, against 2.1 for predicting none. HSE06's thermodynamic levels in two silicate glasses failed against redox potentials in melts: under 80% of pairs were in order, and changes were worse than predicting none. A melt compensates each charge and these cells don't, and the errors follow the defect's charge, by about 1 eV for each unit.", "definitions": "A level is the Fermi level at which two relaxed charges are equal in energy, whatever barrier lies between them. A vertical level keeps the atoms of its first charge, and has no attraction between electron and hole. Each method's edges are its own highest filled and lowest empty levels of the same cell with nothing added. They can be tail states, and they and the film's own traps can lie on the miscoordinated atoms that a fast quench leaves. U is the level at which a charge gains an electron less that at which it loses one. It is given only at sites where every carrier is on or beside the defect, and the spin on the Cu changes in both steps with no bond between anions made or broken, so its mean needn't be the difference of the mean levels. A carrier counts as spread if under about half of it lies in a sphere of 15 atoms' volume. So small a cell can't hold a shallow, hydrogen-like state. A state with no unpaired electron is spin-restricted. Each method has its own state of each charge, which is the lowest that it found, except that one with a spread carrier has to be 0.7 eV lower to count, and one with a carrier trapped elsewhere 0.5 eV. Charges that weren't tried can be lower, as the film itself can trap further carriers. A bond is any contact within 0.45 Å of the covalent radii's sum that no third atom bridges at over 80°. Formation energies have the Fermi level at the method's own valence edge, and exchange atoms with fcc Cu and double hcp La. They leave out what the glass itself gained, where undoing the defect shows a gain. If the Cu held all the change, its formal valence would be the charge plus 3. An atom's spin or share is that in its Voronoi cell.", "charges_tried": ["+1", "0", "−1", "−2"], "site": "5 of 6", "place_angstrom": [7.07, 12.0, 6.69], "bonds_of_the_La_that_was_there_in_r2scan": "O at 2.34, O at 2.37, O at 2.41, O at 2.43, O at 2.60, O at 2.76, O at 2.98, O at 3.15 Å", "the_host_cells_atoms_by_number_of_bonds_in_r2scan": {"La": {"5": 8, "6": 17, "7": 15, "8": 2}, "O": {"3": 3, "4": 47, "5": 12, "6": 1}}, "structure_before_relaxing_made_from_the_r2scan_host": {"lattice_angstrom": [[12.421, 0.421, 0.186], [0.425, 12.312, 0.241], [0.185, 0.238, 12.143]], "positions_angstrom": {"La1": [4.16, 7.69, 5.84], "La2": [9.65, 11.9, 9.86], "La3": [10.95, 7.91, 4.19], "La4": [7.41, 8.99, 4.88], "La5": [1.46, 9.87, 4.12], "La6": [0.98, 8.54, 7.6], "La7": [1.62, 6.64, 2.17], "La8": [3.49, 9.17, 10.96], "La9": [10.35, 8.55, 9.67], "La10": [2.48, 11.75, 0.96], "La11": [3.89, 10.97, 7.68], "La12": [0.43, 1.17, 6.45], "La13": [2.88, 1.97, 9.9], "La14": [11.09, 0.85, 3.43], "La15": [5.96, 11.67, 10.76], "La16": [8.38, 11.49, 2.75], "La17": [4.83, 6.02, 12.04], "La18": [8.47, 5.75, 6.68], "La19": [6.52, 2.39, 9.13], "La20": [6.88, 8.6, 8.55], "La21": [10.77, 6.17, 0.32], "La22": [4.8, 8.68, 2.32], "La23": [4.47, 5.54, 8.35], "La24": [11.04, 4.44, 4.1], "La25": [4.81, 12.5, 3.65], "La26": [1.34, 4.95, 6.2], "La27": [11.62, 10.38, 1.04], "La28": [1.58, 5.58, 10.2], "La29": [1.01, 11.6, 9.94], "La30": [7.2, 2.44, 3.92], "La31": [7.65, 8.65, 12.23], "La32": [7.83, 6.08, 2.73], "La33": [10.48, 10.85, 6.29], "La34": [9.29, 2.31, 6.63], "La35": [1.57, 3.12, 1.08], "La36": [8.09, 5.39, 10.48], "La37": [11.13, 4.41, 8.86], "La38": [4.08, 2.4, 6.28], "La39": [5.24, 2.47, 0.69], "La40": [11.02, 2.14, 12.18], "La41": [4.62, 4.96, 3.65], "O42": [3.0, 7.71, 3.79], "O43": [6.21, 4.19, 10.94], "O44": [0.93, 1.55, 11.61], "O45": [8.65, 6.51, 12.48], "O46": [6.22, 6.57, 7.38], "O47": [10.91, 5.13, 6.61], "O48": [0.17, 11.58, 5.33], "O49": [8.94, 6.93, 8.77], "O50": [10.26, 6.12, 2.58], "O51": [5.58, 9.43, 6.55], "O52": [8.47, 3.92, 8.38], "O53": [4.4, 3.28, 8.46], "O54": [2.92, 3.92, 11.28], "O55": [3.86, 4.99, 5.91], "O56": [12.84, 6.0, 4.26], "O57": [6.54, 7.21, 10.6], "O58": [2.16, 9.82, 9.03], "O59": [6.74, 2.1, 6.32], "O60": [6.37, 0.97, 2.03], "O61": [1.81, 2.81, 5.64], "O62": [5.86, 7.16, 4.21], "O63": [1.36, 10.24, 11.85], "O64": [5.23, 9.75, 0.22], "O65": [5.13, 9.86, 9.39], "O66": [8.86, 0.67, 4.42], "O67": [4.46, 12.48, 5.9], "O68": [12.52, 8.84, 2.68], "O69": [11.47, 10.37, 8.65], "O70": [3.43, 11.86, 10.85], "O71": [0.65, 5.27, 0.39], "O72": [5.96, 6.87, 1.39], "O73": [3.56, 6.82, 10.21], "O74": [2.58, 9.47, 6.21], "O75": [9.76, 10.01, 4.17], "O76": [1.96, 0.55, 8.1], "O77": [4.83, 2.62, 4.08], "O78": [1.05, 4.01, 8.54], "O79": [11.15, 2.11, 8.19], "O80": [6.52, 4.14, 2.39], "O81": [6.75, 11.35, 4.43], "O82": [8.04, 13.15, 10.68], "O83": [10.39, 4.28, 11.19], "O84": [0.61, 11.32, 2.32], "O85": [4.95, 1.61, 10.93], "O86": [12.11, 9.07, 5.85], "O87": [11.63, 2.87, 2.13], "O88": [8.2, 9.97, 10.22], "O89": [8.64, 4.17, 4.69], "O90": [7.45, 9.22, 2.36], "O91": [10.29, 12.47, 1.75], "O92": [10.29, 8.6, -0.15], "O93": [3.28, 4.7, 1.86], "O94": [2.38, 6.64, 7.57], "O95": [11.16, 2.42, 5.19], "O96": [3.21, 1.4, 1.52], "O97": [11.44, 12.35, 11.29], "O98": [5.79, 12.6, 8.54], "O99": [9.22, 12.53, 7.67], "O100": [3.27, 7.61, 0.82], "O101": [3.46, 10.71, 2.91], "O102": [8.82, 7.14, 4.86], "O103": [11.84, 6.82, 9.96], "O104": [8.43, 9.8, 6.94], "Cu105": [7.07, 12.0, 6.69]}}, "gap_in_hse06_ev": 4.7, "gap_in_r2scan_ev": 3.69, "levels": [{"charges": "+1/0", "above_valence_edge_in_hse06_ev": 1.18, "below_conduction_edge_in_hse06_ev": 3.52, "above_valence_edge_in_r2scan_ev": 0.06}, {"charges": "0/−1", "above_valence_edge_in_hse06_ev": 1.1, "below_conduction_edge_in_hse06_ev": 3.6, "above_valence_edge_in_r2scan_ev": 0.78}, {"charges": "−1/−2", "above_valence_edge_in_hse06_ev": 2.35, "below_conduction_edge_in_hse06_ev": 2.35, "above_valence_edge_in_r2scan_ev": 1.57}, {"charges": "+1/−1", "above_valence_edge_in_hse06_ev": 1.14, "below_conduction_edge_in_hse06_ev": 3.56, "above_valence_edge_in_r2scan_ev": 0.42}], "vertical_levels": [{"from_charge": "+1", "to_charge": "0", "above_valence_edge_in_hse06_ev": 3.08, "below_conduction_edge_in_hse06_ev": 1.62}, {"from_charge": "0", "to_charge": "−1", "above_valence_edge_in_hse06_ev": 2.35, "below_conduction_edge_in_hse06_ev": 2.35}, {"from_charge": "−1", "to_charge": "−2", "above_valence_edge_in_hse06_ev": 3.55, "below_conduction_edge_in_hse06_ev": 1.14}, {"from_charge": "−2", "to_charge": "−1", "above_valence_edge_in_hse06_ev": 0.93, "below_conduction_edge_in_hse06_ev": 3.77}], "u_by_charge_in_hse06_ev": {"−1": 1.25}, "gained_by_the_glass_itself_in_hse06_ev": 0.25, "states_in_hse06": [{"charge": "+1", "unpaired_electrons": 1, "carriers": "on or beside the defect", "lowest_of_the_charges_tried_at_fermi_levels": "below 1.14 eV", "formation_energy_in_r2scan_ev": 7.25, "correction_included_in_hse06_ev": -0.07, "bonds_of_the_added_Cu": "O at 1.82, O at 1.86, O at 1.89 Å", "new_bonds_between_anions": ["O59–O81 at 1.46 Å"], "atoms_with_most_spin": [{"atom": "Cu105", "spin": 0.67}, {"atom": "O81", "spin": 0.14, "from_the_added_atom_angstrom": 1.9, "bonds": "O at 1.46, Cu at 1.89, La at 2.59, La at 2.64, La at 2.96 Å"}, {"atom": "O98", "spin": 0.11, "from_the_added_atom_angstrom": 1.8, "bonds": "Cu at 1.82, La at 2.49, La at 2.58, La at 2.79, La at 3.17 Å"}], "other_minima": [{"uncorrected_energy_over_this_in_hse06_ev": 0.32, "unpaired_electrons": 3, "carriers": "some trapped elsewhere in the film"}, {"uncorrected_energy_over_this_in_hse06_ev": 0.32, "unpaired_electrons": 1, "carriers": "some trapped elsewhere in the film"}, {"uncorrected_energy_over_this_in_hse06_ev": 0.46, "unpaired_electrons": 3, "carriers": "some trapped elsewhere in the film"}, {"uncorrected_energy_over_this_in_hse06_ev": 0.98, "unpaired_electrons": 1}, {"uncorrected_energy_over_this_in_hse06_ev": 1.06, "unpaired_electrons": 3}, {"uncorrected_energy_over_this_in_hse06_ev": 1.18, "unpaired_electrons": 3}], "unpaired_electrons_tried_in_either_method": [1, 3], "starts": {"HSE06": 9, "r²SCAN": 28}, "largest_force_ev_per_angstrom": 0.037, "relaxed_positions_of_atoms_that_moved_over_0.15_angstrom": {"La1": [4.12, 7.79, 5.72], "La4": [7.41, 8.92, 5.2], "La5": [1.54, 9.97, 4.23], "La8": [3.25, 9.15, 10.92], "La9": [10.35, 8.39, 9.35], "La12": [0.66, 1.01, 6.26], "La13": [2.7, 2.26, 9.85], "La15": [6.09, 11.54, 11.08], "La16": [8.17, 11.47, 2.62], "La17": [5.03, 6.16, 12.05], "La18": [8.65, 5.69, 6.81], "La20": [6.76, 8.59, 8.67], "La21": [10.94, 6.63, 0.67], "La22": [4.9, 9.06, 2.22], "La23": [4.53, 5.59, 8.19], "La25": [4.75, 12.47, 3.83], "La27": [11.61, 10.43, 0.87], "La28": [1.65, 5.73, 10.29], "La29": [0.7, 11.65, 9.64], "La31": [7.97, 8.58, 12.06], "La33": [10.44, 10.67, 6.32], "La34": [9.38, 2.1, 6.55], "La36": [8.33, 5.14, 10.69], "La37": [11.2, 4.1, 8.81], "La39": [5.06, 2.39, 0.7], "O42": [2.96, 7.96, 3.71], "O43": [6.29, 4.02, 11.1], "O45": [8.88, 6.4, 12.56], "O46": [6.44, 6.52, 7.41], "O47": [11.14, 5.06, 6.61], "O48": [0.01, 11.46, 5.33], "O49": [9.6, 6.23, 9.03], "O50": [10.22, 6.03, 2.72], "O51": [5.58, 9.37, 6.75], "O52": [8.47, 3.61, 8.25], "O54": [2.99, 3.95, 11.42], "O57": [6.82, 7.1, 10.59], "O58": [2.2, 10.02, 8.95], "O60": [6.28, 1.0, 2.18], "O61": [1.75, 2.95, 5.86], "O62": [5.89, 7.32, 4.15], "O63": [1.37, 10.55, 11.65], "O64": [7.03, 10.26, 0.92], "O65": [5.07, 9.92, 9.67], "O66": [8.85, 0.79, 4.28], "O67": [3.5, 12.6, 5.81], "O68": [12.04, 8.33, 2.13], "O70": [4.3, 10.64, 12.38], "O72": [6.21, 7.27, 1.33], "O73": [3.76, 6.76, 10.17], "O75": [9.46, 9.86, 4.22], "O76": [1.95, 0.58, 8.33], "O78": [1.1, 4.05, 8.83], "O79": [11.28, 1.81, 8.1], "O81": [6.58, 13.26, 6.01], "O83": [10.4, 3.92, 11.03], "O84": [0.55, 11.11, 2.31], "O85": [4.65, 1.37, 11.01], "O88": [8.12, 9.97, 10.09], "O89": [8.77, 3.99, 4.94], "O90": [6.28, 10.52, 3.77], "O91": [10.26, 12.26, 1.72], "O92": [10.21, 8.68, -0.36], "O94": [2.52, 6.76, 7.44], "O95": [11.28, 2.3, 5.18], "O96": [3.14, 1.42, 1.71], "O99": [9.04, 12.24, 7.57], "O101": [3.36, 10.85, 3.0], "O103": [12.48, 7.62, 9.6], "O104": [8.88, 8.92, 7.3], "Cu105": [7.18, 12.27, 7.51]}}, {"charge": "0", "unpaired_electrons": 2, "carriers": "on or beside the defect", "formation_energy_in_r2scan_ev": 7.31, "bonds_of_the_added_Cu": "O at 1.81, O at 1.89, O at 1.91, O at 1.92 Å", "atoms_with_most_spin": [{"atom": "Cu105", "spin": 0.89}, {"atom": "O59", "spin": 0.39, "from_the_added_atom_angstrom": 1.9, "bonds": "Cu at 1.91, La at 2.56, La at 2.59, La at 2.64, La at 2.67 Å"}, {"atom": "O98", "spin": 0.38, "from_the_added_atom_angstrom": 1.9, "bonds": "Cu at 1.92, La at 2.46, La at 2.57, La at 2.59 Å"}, {"atom": "O81", "spin": 0.23, "from_the_added_atom_angstrom": 1.8, "bonds": "Cu at 1.81, La at 2.50, La at 2.54, La at 2.54 Å"}], "other_minima": [{"uncorrected_energy_over_this_in_hse06_ev": 0.19, "unpaired_electrons": 2}, {"uncorrected_energy_over_this_in_hse06_ev": 0.44, "unpaired_electrons": 0}, {"uncorrected_energy_over_this_in_hse06_ev": 0.53, "unpaired_electrons": 0}], "unpaired_electrons_tried_in_either_method": [0, 2], "starts": {"HSE06": 4, "r²SCAN": 33}, "largest_force_ev_per_angstrom": 0.018, "relaxed_positions_of_atoms_that_moved_over_0.15_angstrom": {"La1": [4.02, 7.54, 5.4], "La2": [9.44, 11.84, 9.99], "La3": [10.65, 8.09, 4.13], "La4": [7.25, 9.1, 5.2], "La5": [1.72, 10.29, 4.24], "La7": [1.72, 6.75, 2.12], "La8": [3.2, 9.19, 10.8], "La9": [10.3, 8.48, 9.39], "La10": [2.56, 11.95, 0.88], "La11": [3.94, 10.72, 7.44], "La12": [0.73, 1.02, 6.16], "La13": [2.67, 2.31, 9.88], "La15": [6.01, 11.59, 10.99], "La16": [8.14, 11.54, 2.51], "La18": [8.73, 5.77, 6.78], "La19": [6.74, 2.55, 9.18], "La20": [6.74, 8.51, 8.69], "La21": [10.88, 6.71, 0.72], "La22": [4.83, 9.09, 2.12], "La23": [4.53, 5.56, 8.1], "La24": [11.18, 4.4, 4.08], "La25": [4.81, 12.37, 3.95], "La26": [1.3, 4.84, 6.33], "La27": [11.71, 10.52, 0.84], "La28": [1.64, 5.83, 10.14], "La29": [0.66, 11.71, 9.49], "La30": [7.11, 2.53, 4.13], "La31": [7.94, 8.63, 12.11], "La32": [7.43, 6.11, 2.88], "La33": [10.35, 10.76, 6.4], "La34": [9.48, 2.13, 6.54], "La35": [1.47, 3.33, 1.0], "La36": [8.31, 5.26, 10.75], "La37": [11.15, 4.12, 8.87], "La38": [4.18, 1.81, 6.72], "La39": [5.13, 2.37, 0.72], "La41": [3.59, 3.94, 3.8], "O42": [2.88, 8.21, 3.5], "O43": [6.32, 4.03, 11.18], "O44": [0.98, 1.73, 11.56], "O45": [8.81, 6.42, 12.67], "O46": [6.62, 6.22, 7.67], "O47": [11.29, 5.09, 6.55], "O48": [-0.12, 11.48, 5.34], "O49": [9.67, 6.28, 9.06], "O50": [10.25, 6.13, 2.83], "O51": [5.41, 8.91, 6.74], "O52": [8.75, 3.62, 8.31], "O54": [2.95, 4.08, 11.28], "O55": [3.86, 5.2, 5.75], "O56": [13.47, 5.41, 4.02], "O57": [6.91, 7.17, 10.61], "O58": [2.08, 10.01, 8.82], "O59": [6.84, 2.08, 6.66], "O60": [6.31, 1.09, 2.28], "O61": [2.19, 2.81, 5.76], "O62": [5.87, 7.65, 4.01], "O63": [1.43, 10.73, 11.56], "O64": [7.01, 10.4, 0.81], "O65": [5.03, 9.96, 9.52], "O66": [8.84, 0.84, 4.42], "O67": [2.96, 12.03, 5.5], "O68": [11.99, 8.42, 2.11], "O69": [11.38, 10.55, 8.6], "O70": [4.29, 10.61, 12.25], "O71": [0.59, 5.42, 0.27], "O72": [6.1, 7.27, 1.28], "O73": [3.81, 6.79, 10.06], "O74": [2.61, 9.26, 6.15], "O75": [9.35, 10.0, 4.17], "O76": [2.2, 0.63, 8.15], "O77": [4.85, 2.24, 4.6], "O78": [1.1, 4.01, 8.75], "O79": [11.44, 1.82, 8.09], "O80": [6.17, 4.19, 2.75], "O81": [5.77, 11.99, 6.22], "O82": [7.89, 13.25, 10.86], "O83": [10.38, 3.97, 11.07], "O85": [4.23, 1.17, 11.37], "O86": [11.84, 8.94, 5.9], "O88": [8.07, 9.97, 10.11], "O89": [8.78, 4.02, 5.04], "O90": [6.27, 10.54, 3.61], "O91": [10.26, 12.31, 1.69], "O92": [10.17, 8.76, -0.33], "O93": [3.27, 4.92, 1.72], "O95": [11.39, 2.37, 5.1], "O96": [3.16, 1.9, 1.99], "O97": [11.34, 12.42, 11.17], "O98": [5.98, 12.82, 8.71], "O99": [8.99, 12.39, 7.76], "O100": [3.23, 7.62, 0.6], "O101": [3.42, 10.98, 2.79], "O102": [8.57, 7.16, 4.84], "O103": [12.45, 7.76, 9.69], "O104": [8.77, 9.0, 7.33], "Cu105": [7.18, 12.51, 7.24]}}, {"charge": "−1", "unpaired_electrons": 1, "carriers": "on or beside the defect", "lowest_of_the_charges_tried_at_fermi_levels": "above 1.14 eV and below 2.35 eV", "formation_energy_in_r2scan_ev": 8.09, "correction_included_in_hse06_ev": 0.16, "bonds_of_the_added_Cu": "O at 1.81, O at 1.86, O at 1.90 Å", "atoms_with_most_spin": [{"atom": "Cu105", "spin": 0.66}, {"atom": "O59", "spin": 0.19, "from_the_added_atom_angstrom": 1.9, "bonds": "Cu at 1.90, La at 2.51, La at 2.61, La at 2.62, La at 2.63 Å"}], "other_minima": [{"uncorrected_energy_over_this_in_hse06_ev": 0.42, "unpaired_electrons": 1}, {"uncorrected_energy_over_this_in_hse06_ev": 0.78, "unpaired_electrons": 1}], "unpaired_electrons_tried_in_either_method": [1], "starts": {"HSE06": 4, "r²SCAN": 22}, "largest_force_ev_per_angstrom": 0.01, "relaxed_positions_of_atoms_that_moved_over_0.15_angstrom": {"La1": [4.04, 7.55, 5.36], "La2": [9.47, 11.84, 9.92], "La3": [10.7, 8.06, 4.12], "La4": [7.28, 9.05, 5.21], "La5": [1.71, 10.27, 4.28], "La7": [1.76, 6.72, 2.11], "La8": [3.22, 9.18, 10.83], "La9": [10.33, 8.46, 9.43], "La10": [2.56, 11.94, 0.94], "La11": [3.95, 10.73, 7.47], "La12": [0.71, 1.02, 6.2], "La13": [2.94, 2.17, 9.91], "La15": [5.96, 11.7, 11.0], "La16": [8.13, 11.56, 2.57], "La18": [8.78, 5.79, 6.8], "La19": [6.66, 2.56, 9.17], "La20": [6.78, 8.53, 8.69], "La21": [10.92, 6.69, 0.7], "La22": [4.88, 9.12, 2.13], "La23": [4.55, 5.68, 8.07], "La24": [11.18, 4.38, 4.08], "La25": [4.8, 12.37, 4.03], "La26": [1.28, 4.85, 6.4], "La27": [11.7, 10.5, 0.86], "La28": [1.68, 5.76, 10.12], "La29": [0.7, 11.72, 9.55], "La30": [7.1, 2.56, 4.17], "La31": [7.95, 8.65, 12.1], "La32": [7.5, 6.09, 2.84], "La33": [10.39, 10.71, 6.4], "La34": [9.45, 2.14, 6.57], "La35": [1.47, 3.27, 0.95], "La36": [8.31, 5.24, 10.76], "La37": [11.14, 4.08, 8.9], "La38": [4.21, 1.84, 6.79], "La39": [5.12, 2.48, 0.91], "La41": [3.4, 3.87, 3.86], "O42": [2.88, 8.2, 3.5], "O43": [6.32, 4.01, 11.22], "O45": [8.83, 6.43, 12.65], "O46": [6.69, 6.29, 7.63], "O47": [11.29, 5.1, 6.55], "O48": [-0.13, 11.47, 5.36], "O49": [9.71, 6.27, 9.11], "O50": [10.26, 6.11, 2.8], "O51": [5.43, 8.91, 6.76], "O52": [8.77, 3.65, 8.3], "O53": [4.48, 3.51, 8.46], "O55": [3.8, 5.25, 5.72], "O56": [13.46, 5.38, 4.01], "O57": [6.91, 7.17, 10.6], "O58": [2.1, 10.0, 8.86], "O59": [6.82, 2.07, 6.71], "O60": [6.27, 1.08, 2.34], "O61": [2.16, 2.81, 5.79], "O62": [5.91, 7.64, 4.0], "O63": [1.44, 10.7, 11.6], "O64": [7.01, 10.36, 0.89], "O65": [5.06, 9.99, 9.54], "O66": [8.79, 0.85, 4.36], "O67": [2.92, 12.02, 5.54], "O68": [12.02, 8.38, 2.11], "O69": [11.4, 10.5, 8.6], "O70": [4.29, 10.6, 12.28], "O71": [0.62, 5.38, 0.27], "O72": [6.14, 7.28, 1.27], "O73": [3.83, 6.8, 10.09], "O74": [2.63, 9.24, 6.18], "O75": [9.4, 9.98, 4.18], "O76": [2.06, 0.62, 8.2], "O77": [4.84, 2.28, 4.63], "O78": [1.05, 4.02, 8.7], "O79": [11.35, 1.79, 8.11], "O80": [6.33, 4.13, 2.6], "O81": [5.69, 12.04, 6.33], "O82": [7.9, 13.2, 10.74], "O83": [10.37, 3.95, 11.11], "O85": [4.17, 1.15, 11.69], "O86": [11.93, 8.91, 5.87], "O89": [8.79, 4.04, 5.03], "O90": [6.29, 10.55, 3.69], "O91": [10.25, 12.3, 1.7], "O92": [10.19, 8.75, -0.3], "O93": [3.32, 4.88, 1.73], "O94": [2.27, 6.55, 7.64], "O95": [11.36, 2.36, 5.12], "O96": [3.08, 1.95, 2.16], "O98": [5.41, 13.2, 9.17], "O99": [9.04, 12.33, 7.66], "O100": [3.27, 7.61, 0.62], "O101": [3.44, 10.97, 2.84], "O102": [8.63, 7.14, 4.81], "O103": [12.48, 7.75, 9.76], "O104": [8.82, 8.93, 7.33], "Cu105": [7.32, 12.48, 6.99]}}, {"charge": "−2", "unpaired_electrons": 0, "carriers": "on or beside the defect", "lowest_of_the_charges_tried_at_fermi_levels": "above 2.35 eV", "formation_energy_in_r2scan_ev": 9.66, "correction_included_in_hse06_ev": 0.45, "bonds_of_the_added_Cu": "O at 1.84, O at 1.87, La at 3.55 Å", "unpaired_electrons_tried_in_either_method": [0, 2], "starts": {"HSE06": 2, "r²SCAN": 17}, "largest_force_ev_per_angstrom": 0.005, "relaxed_positions_of_atoms_that_moved_over_0.15_angstrom": {"La1": [4.03, 7.53, 5.37], "La2": [9.47, 11.85, 9.89], "La3": [10.7, 8.06, 4.13], "La4": [7.27, 9.07, 5.22], "La5": [1.68, 10.24, 4.3], "La7": [1.76, 6.69, 2.12], "La8": [3.24, 9.17, 10.84], "La9": [10.34, 8.43, 9.46], "La10": [2.56, 11.92, 0.96], "La11": [3.96, 10.72, 7.47], "La12": [0.72, 1.01, 6.23], "La13": [2.94, 2.15, 9.89], "La14": [10.96, 0.76, 3.43], "La15": [5.96, 11.71, 11.01], "La16": [8.13, 11.59, 2.59], "La17": [4.93, 6.11, 12.1], "La18": [8.81, 5.82, 6.83], "La19": [6.67, 2.57, 9.13], "La20": [6.8, 8.53, 8.7], "La21": [10.92, 6.66, 0.72], "La22": [4.86, 9.1, 2.14], "La23": [4.58, 5.68, 8.07], "La25": [4.79, 12.33, 4.05], "La26": [1.29, 4.82, 6.43], "La27": [11.7, 10.48, 0.88], "La28": [1.69, 5.73, 10.13], "La29": [0.69, 11.68, 9.56], "La30": [7.08, 2.57, 4.23], "La31": [7.96, 8.66, 12.12], "La32": [7.51, 6.08, 2.86], "La33": [10.39, 10.68, 6.41], "La34": [9.39, 2.12, 6.58], "La35": [1.45, 3.24, 0.95], "La36": [8.31, 5.23, 10.78], "La37": [11.14, 4.05, 8.93], "La38": [4.35, 1.86, 6.78], "La39": [5.09, 2.48, 0.93], "La41": [3.37, 3.85, 3.86], "O42": [2.88, 8.18, 3.51], "O43": [6.31, 4.03, 11.25], "O45": [8.83, 6.42, 12.67], "O46": [6.73, 6.25, 7.72], "O47": [11.3, 5.13, 6.56], "O48": [-0.16, 11.47, 5.38], "O49": [9.75, 6.23, 9.16], "O50": [10.26, 6.1, 2.83], "O51": [5.43, 8.85, 6.78], "O52": [8.81, 3.64, 8.34], "O53": [4.45, 3.53, 8.52], "O55": [3.82, 5.23, 5.73], "O56": [13.46, 5.37, 4.02], "O57": [6.92, 7.18, 10.62], "O58": [2.1, 9.96, 8.88], "O59": [6.74, 2.3, 6.72], "O60": [6.25, 1.08, 2.34], "O61": [2.17, 2.79, 5.81], "O62": [5.91, 7.64, 4.02], "O63": [1.43, 10.67, 11.62], "O64": [7.04, 10.39, 0.87], "O65": [5.07, 9.99, 9.55], "O66": [8.78, 0.89, 4.31], "O67": [2.86, 11.98, 5.53], "O68": [12.03, 8.36, 2.13], "O70": [4.3, 10.59, 12.29], "O72": [6.14, 7.28, 1.29], "O73": [3.84, 6.78, 10.1], "O74": [2.64, 9.22, 6.19], "O75": [9.4, 9.97, 4.19], "O77": [4.81, 2.25, 4.57], "O78": [1.05, 4.0, 8.71], "O79": [11.33, 1.76, 8.14], "O80": [6.32, 4.14, 2.64], "O81": [5.63, 11.99, 6.31], "O83": [10.37, 3.92, 11.13], "O85": [4.17, 1.14, 11.71], "O86": [11.99, 8.92, 5.83], "O89": [8.82, 4.07, 5.03], "O90": [6.28, 10.52, 3.67], "O91": [10.25, 12.29, 1.71], "O92": [10.2, 8.71, -0.25], "O93": [3.33, 4.85, 1.74], "O94": [2.28, 6.53, 7.65], "O95": [11.35, 2.36, 5.16], "O96": [3.04, 1.92, 2.15], "O98": [5.38, 13.22, 9.21], "O99": [9.07, 12.29, 7.63], "O100": [3.28, 7.59, 0.63], "O101": [3.42, 10.93, 2.85], "O102": [8.61, 7.16, 4.82], "O103": [12.51, 7.73, 9.77], "O104": [8.9, 8.76, 7.37], "Cu105": [7.34, 12.17, 6.96]}}]}